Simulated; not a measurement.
{"formula": "GdAu2Si2", "space_group": "I4/mmm", "property": "Mössbauer parameters", "of": {"nucleus": "197Au"}, "method": {"name": "r²SCAN", "program": "dft", "known_error": "Those of linear gold(I) were 11 to 38% too small, and those of square-planar gold(III) up to 1.9 mm/s off, most of all where the measured one is near zero. These runs use the DFT code's usual PAW data, as the ground state did."}, "notes": ["The hyperfine field rests on the calculated magnetic order, leaves out its orbital and dipolar parts, which can be as large, and isn't given as a value. It has hardly been tested at this nucleus, and may be several times off.", "Spin–orbit coupling is left out, which can move the gradients at and beside Gd and Au. In our tests it moved some heavy elements' by next to nothing, and Bi's in Bi₂Se₃ by over half.", "The gradients are those of the magnetic state, whose order, uneven filling of the orbitals or slight distortion can give a site a gradient or an asymmetry that the structure's symmetry forbids.", "The remaining notes are on the crystal's structure and ground state.", "r²SCAN can choose the wrong magnetic order in a metal."], "values": {"sites": {"Au": {"isomer_shift_mm_per_s": null, "quadrupole_splitting_mm_per_s": -1.32, "Vzz_1e21_V_per_m2": -12.5, "asymmetry": 0.01, "Vzz_axis": "along c", "contact_hyperfine_field_T": null}}}, "structure": {"cell": {"a": 4.263, "c": 10.2}, "sites": [["Gd", "2a", 0, 0, 0], ["Au", "4d", 0, 0.5, 0.25], ["Si", "4e", 0, 0, 0.3872]], "relaxed_in": "r²SCAN", "starting_structure": "a measured one from the Crystallography Open Database"}, "ground_state": {"method": "r²SCAN", "program": "dft", "energy_above_hull_meV_per_atom": 0, "magnetic_order": "antiferromagnetic"}, "notes_on_the_results": {"notes": ["The parameters are for atoms at rest. Velocities are for the γ ray of 77.3 keV. The splitting has the sign of eQVzz, for the ground level's tabulated quadrupole moment Q of +547 mb (Stone, IAEA, INDC(NDS)-0833, 2021).", "At Au the isomer shift comes out as +2.11 mm/s.", "At Au the calculation gives a contact hyperfine field of size 4.8 T.", "By Löwdin's projections in the DFT code, Au's d orbitals hold 9.58 electrons, and dxy + dx²−y² − (dxz + dyz)/2 − dz² is +0.03, with z along the axis of Vzz. These counts move charge from anions to cations, so they compare only between sites with like neighbours, and to about 0.03 electron. A positive imbalance makes Vzz more positive, but uneven p orbitals, which aren't counted, often outweigh it.", "The isomer shift is against a source in Pt, from the density at the nucleus by a straight line that is fitted to the measured shifts of 12 sites. It misses those by nearly a fifth of their range, so the shift isn't given as a value."]}, "run_times": {"this_property": ["r²SCAN single point with electric field gradients (10 atoms, 2,304 k-points, spin-polarised): 4.7 min on 16 vCPUs (Intel Xeon).", "r²SCAN single point with electric field gradients on a coarser k-mesh as a check (10 atoms, 1,080 k-points, spin-polarised): 71 s on 16 vCPUs (Intel Xeon).", "r²SCAN single point (10 atoms, 512 k-points, spin-polarised): 70 s on 16 vCPUs (AMD EPYC).", "Together these used 1.9 vCPU-hours."]}}